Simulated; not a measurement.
{"series": "Ions by the loss of F from the nitriles XCN, in the gas", "what_changes": "the group X", "about": "These values are gathered from the members' own records, and the series may have further members that aren't given here. A pair of members is compared in the methods that have both. The methods disagree on it if two put it in opposite orders, each by more than any stated margin, and it's otherwise too close to tell if one is within that margin. Signs are counted likewise. A percentage is null where the mean size is within the margin. Agreement between methods doesn't show that they're right.", "quantities": [{"quantity": "the threshold at 0 K of dissociative attachment, with the electron on what is lost, in eV"}, {"quantity": "the threshold at 0 K of dissociative ionisation, in eV", "methods_and_checks": ["A threshold is the least energy that an electron has to bring for the parts at rest, with no barrier or resonance calculated, and a negative one means that the step gives out energy. Single points in PySCF, in a triple-zeta basis with diffuse functions (quadruple zeta for CCSD(T)), on ωB97X-D3(BJ) structures, with a shared spin–orbit shift and, unless the value is vertical, zero-point energy. A member may never have been made. Each ion has the lowest form that any start reached. Other isomers weren't searched for, and may lie lower. The check that follows covers only the members that are marked as within it. On 16 measured thresholds of dissociative ionisation (of halomethanes, three hydrides and three carbonyls), ωB97M-V is off by a mean of 0.25 eV (2.1%), which passes the limit of 3% that was set beforehand, as do its trends."], "members": [{"member": "e⁻ + FCN → CN⁺ + F + 2 e⁻", "note": "It's within the check.", "ωB97M-V": 19.35, "PBE0-D3(BJ)": 19.32, "r²SCAN-D4": 19.2, "B2GP-PLYP-D3(BJ)": 19.36, "CCSD(T)": 19.19}, {"member": "e⁻ + CH2FCN → CH2CN⁺ + F + 2 e⁻", "note": "It's within the check.", "ωB97M-V": 14.42, "PBE0-D3(BJ)": 14.43, "r²SCAN-D4": 14.39, "B2GP-PLYP-D3(BJ)": 14.34, "CCSD(T)": 14.44}, {"member": "e⁻ + CHF2CN → CHFCN⁺ + F + 2 e⁻", "note": "It's within the check.", "ωB97M-V": 14.34, "PBE0-D3(BJ)": 14.31, "r²SCAN-D4": 14.27, "B2GP-PLYP-D3(BJ)": 14.27, "CCSD(T)": 14.39}, {"member": "e⁻ + CF3CN → CF2CN⁺ + F + 2 e⁻", "note": "It's within the check.", "ωB97M-V": 14.46, "PBE0-D3(BJ)": 14.39, "r²SCAN-D4": 14.37, "B2GP-PLYP-D3(BJ)": 14.4, "CCSD(T)": 14.54}, {"member": "e⁻ + C2F5CN → CF2CF2CN⁺ + F + 2 e⁻", "note": "It's within the check.", "ωB97M-V": 14.66, "PBE0-D3(BJ)": 14.6, "r²SCAN-D4": 14.63, "B2GP-PLYP-D3(BJ)": 14.64, "CCSD(T)": 14.76}, {"member": "e⁻ + C2F5CN → CF3CFCN⁺ + F + 2 e⁻", "note": "It's within the check.", "ωB97M-V": 14.74, "PBE0-D3(BJ)": 14.63, "r²SCAN-D4": 14.58, "B2GP-PLYP-D3(BJ)": 14.67, "CCSD(T)": 14.82}, {"member": "e⁻ + i-C3F7CN → (CF3)2CCN⁺ + F + 2 e⁻", "note": "It's within the check.", "ωB97M-V": 15.1, "PBE0-D3(BJ)": 14.93, "r²SCAN-D4": 14.83, "B2GP-PLYP-D3(BJ)": 15.04}, {"member": "e⁻ + i-C3F7CN → CF3CF(CF2)CN⁺ + F + 2 e⁻", "note": "It's within the check.", "ωB97M-V": 14.44, "PBE0-D3(BJ)": 14.36, "r²SCAN-D4": 14.37, "B2GP-PLYP-D3(BJ)": 14.42}], "agreement": {"margin": 0.05, "all methods": {"on_each_member's_sign": {"agree": 8, "disagree": 0}, "on_each_pair's_order": {"agree": 22, "disagree": 1, "too_close_to_tell": 5}}, "PBE0-D3(BJ) against ωB97M-V": {"on_each_member's_sign": {"agree": 8, "disagree": 0}, "on_each_pair's_order": {"agree": 23, "disagree": 0, "too_close_to_tell": 5}, "mean_difference": -0.0675, "mean_absolute_difference_as_percent_of_the_mean_size": 0.5, "mean_absolute_difference_in_changes_between_members_as_percent_of_their_mean_size": 4.6}, "r²SCAN-D4 against ωB97M-V": {"on_each_member's_sign": {"agree": 8, "disagree": 0}, "on_each_pair's_order": {"agree": 24, "disagree": 0, "too_close_to_tell": 4}, "mean_difference": -0.109, "mean_absolute_difference_as_percent_of_the_mean_size": 0.7, "mean_absolute_difference_in_changes_between_members_as_percent_of_their_mean_size": 6.5}, "B2GP-PLYP-D3(BJ) against ωB97M-V": {"on_each_member's_sign": {"agree": 8, "disagree": 0}, "on_each_pair's_order": {"agree": 24, "disagree": 0, "too_close_to_tell": 4}, "mean_difference": -0.0463, "mean_absolute_difference_as_percent_of_the_mean_size": 0.3, "mean_absolute_difference_in_changes_between_members_as_percent_of_their_mean_size": 2.6}, "CCSD(T) against ωB97M-V": {"on_each_member's_sign": {"agree": 6, "disagree": 0}, "on_each_pair's_order": {"agree": 13, "disagree": 0, "too_close_to_tell": 2}, "mean_difference": 0.0283, "mean_absolute_difference_as_percent_of_the_mean_size": 0.5, "mean_absolute_difference_in_changes_between_members_as_percent_of_their_mean_size": 5.8}}}, {"quantity": "the threshold at 0 K of dissociative attachment, with the electron on what remains, in eV"}]}